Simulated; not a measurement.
{"material": "monolayer MoS₂ on Ir(100)", "family": "contacts to monolayer semiconductors", "design": {"channel": "MoS2", "contact": "Ir", "face": "(100)"}, "system": "monolayer MoS₂ on Ir(100)", "channel": "MoS₂", "contact": "Ir", "contact_structure": "fcc", "contact_face": "(100)", "method": "One unstrained sheet on a slab of the contact, relaxed in r²SCAN+rVV10 by our DFT code, with 0.1 eV of Gaussian smearing, from a structure that the learned potential PET-MAD had chosen and relaxed. The free sheet's HSE06 band edges, with spin–orbit shifts from r²SCAN in VASP, are placed by the electrostatic potential at the sheet's innermost atoms. The values are the cells' weighted mean.", "check_against_measurements": {"summary": "Against published spectra of 18 monolayers on clean conductors (such as those of Bruix et al.), hole barriers were 0.20 eV off (root mean square, and 0.64 at worst), and the change from one channel to another 0.13 eV off, while three monolayer transistors' electron barriers (Xing et al. and Liu et al.) were 0.16 to 0.63 eV under the calculated ones. The change from one contact to another is much less sure: in those spectra it was 0.23 eV off, no better than predicting no change (0.20), and in devices, mostly of thicker flakes that were calculated as one sheet, it was 0.34 eV off against 0.42, a gain that rests on one laboratory's series, with only 5 of 14 large calculated changes measured at half their size or more. One more measured contact gave no result, as its relaxation didn't settle. A later comparison, with one spectrum each of MoSSe, WSSe, PtTe₂, phosphorene, arsenene and PbI₂ (such as that of Sakano et al.), was worse: their hole barriers were 0.38 eV off (0.73 for phosphorene), and a change of channel 0.41 eV, against 0.73 for predicting none. Beyond those, only the dichalcogenides of Mo and W, PtSe₂, InSe and GaSe were compared. The other properties, the metallic compounds and most of the other contacts weren't.", "properties": {"electron barrier": {"bar": "missed, with an error of 0.23 eV in a change of contact in spectra, against 0.20 for predicting no change, though it met the bar in devices and, over all the spectra, for a change of channel", "least_change_taken_as_resolved": "0.45 eV"}, "hole barrier": {"bar": "missed, with an error of 0.23 eV in a change of contact in spectra, against 0.20 for predicting no change, though it met the bar in devices and, over all the spectra, for a change of channel", "least_change_taken_as_resolved": "0.45 eV"}}, "failed": {"a barrier's change between two contacts, against spectra": "an error in a change of 0.23 eV, against a bar of 0.40 and 0.20 for predicting no change, though it beat that against devices"}}, "limits": "This is an ideal, clean and static contact to an undoped sheet, unlike a metal that is evaporated straight onto one. The free sheet's edges are moved rigidly, which leaves out the contact's screening of the gap and the mixing of their states. Barriers read from transistors can be far lower. Only pure Fe, Co and Ni have spin, and no charge density wave is looked for, though a contact's free top layer can relax into one. The sheet can shift one thin slab's work function by up to about 0.3 eV.", "caution": "Some of these results are doubtful; see the notes after them.", "definitions": "The electron barrier is the sheet's conduction edge less the Fermi level, and the hole barrier the Fermi level less its valence edge. The spacing is between the two facing planes of atoms. The work of separation parts the two without letting either relax.", "free_sheet": {"structure": "2H", "lattice_A": [3.172, 3.172], "ionisation_energy_eV": 6.305, "electron_affinity_eV": 4.228}, "values": {"electron_barrier_eV": 0.855, "hole_barrier_eV": 1.222, "work_function_of_slab_underside_eV": 5.757, "vacuum_level_change_on_adding_sheet_eV": -0.76, "rigid_work_of_separation_J_per_m2": 1.872, "spacing_between_outer_planes_A": 2.225}, "cells": [{"contact_thickness": "5 planes", "contact_strains": [0.0136, -0.0247], "area_A2": 43.58, "weight": 0.5, "values": {"electron_barrier_eV": 0.865, "hole_barrier_eV": 1.213, "work_function_of_slab_underside_eV": 5.774, "vacuum_level_change_on_adding_sheet_eV": -0.769, "rigid_work_of_separation_J_per_m2": 1.893, "spacing_between_outer_planes_A": 2.224}, "largest_force_eV_per_A": 0.011, "structure_from_learned_potential": {"cell_A": [[0.0, 5.495, 0.0], [-7.931, -2.747, 0.0], [0.0, 0.0, 26.995]], "symbols": ["Mo", "S", "S", "Mo", "S", "S", "Mo", "S", "S", "Mo", "S", "S", "Mo", "S", "S", "Ir", "Ir", "Ir", "Ir", "Ir", "Ir", "Ir", "Ir", "Ir", "Ir", "Ir", "Ir", "Ir", "Ir", "Ir", "Ir", "Ir", "Ir", "Ir", "Ir", "Ir", "Ir", "Ir", "Ir", "Ir", "Ir", "Ir", "Ir", "Ir", "Ir"], "positions_A": [[-10.839, 3.711, 18.417], [-10.826, 5.55, 19.979], [-10.814, 5.556, 16.888], [-7.662, 3.712, 18.418], [-7.676, 5.55, 19.98], [-7.684, 5.557, 16.888], [-9.25, 6.501, 18.423], [-9.251, 8.322, 19.981], [-9.249, 8.273, 16.765], [-4.484, 3.738, 18.439], [-4.491, 5.572, 19.995], [-4.553, 5.546, 16.859], [-6.087, 6.484, 18.44], [-6.079, 8.32, 19.995], [-6.016, 8.292, 16.859], [-0.016, -0.002, 14.583], [-2.628, -0.002, 14.58], [-5.254, -0.001, 14.636], [0.014, 2.75, 14.653], [-2.656, 2.75, 14.654], [-5.319, 2.746, 14.638], [-6.609, 1.374, 12.74], [-1.322, 4.121, 12.74], [-3.965, 4.121, 12.74], [-6.609, -1.374, 12.74], [-1.322, 1.374, 12.74], [-3.965, 1.374, 12.74], [-5.287, 0.0, 10.787], [0.0, 2.747, 10.787], [-2.644, 2.747, 10.787], [-5.287, 2.747, 10.787], [0.0, 0.0, 10.787], [-2.644, 0.0, 10.787], [-3.965, -1.374, 8.839], [-6.609, -1.374, 8.839], [-1.322, 1.374, 8.839], [-3.965, 1.374, 8.839], [-6.609, 1.374, 8.839], [-1.322, 4.121, 8.839], [-2.644, 2.747, 7.0], [-5.287, 2.747, 7.0], [0.0, 0.0, 7.0], [-2.644, 0.0, 7.0], [-5.287, 0.0, 7.0], [0.0, 2.747, 7.0]]}, "structure_after_dft": {"cell_A": [[0.0, 5.495, 0.0], [-7.931, -2.747, 0.0], [0.0, 0.0, 26.995]], "symbols": ["Mo", "S", "S", "Mo", "S", "S", "Mo", "S", "S", "Mo", "S", "S", "Mo", "S", "S", "Ir", "Ir", "Ir", "Ir", "Ir", "Ir", "Ir", "Ir", "Ir", "Ir", "Ir", "Ir", "Ir", "Ir", "Ir", "Ir", "Ir", "Ir", "Ir", "Ir", "Ir", "Ir", "Ir", "Ir", "Ir", "Ir", "Ir", "Ir", "Ir", "Ir"], "positions_A": [[-10.845, 3.719, 18.404], [-10.828, 5.55, 19.97], [-10.814, 5.561, 16.872], [-7.655, 3.719, 18.403], [-7.672, 5.55, 19.971], [-7.685, 5.561, 16.871], [-9.249, 6.493, 18.425], [-9.25, 8.325, 19.957], [-9.25, 8.267, 16.758], [-4.484, 3.737, 18.433], [-4.492, 5.572, 19.978], [-4.553, 5.544, 16.837], [-6.085, 6.484, 18.434], [-6.077, 8.32, 19.978], [-6.016, 8.291, 16.838], [-0.02, -0.013, 14.576], [-2.624, -0.012, 14.575], [-5.256, -0.01, 14.614], [0.016, 2.738, 14.643], [-2.658, 2.74, 14.642], [-5.318, 2.738, 14.615], [-6.609, 1.374, 12.731], [-1.322, 4.121, 12.731], [-3.965, 4.121, 12.731], [-6.609, -1.374, 12.731], [-1.322, 1.374, 12.731], [-3.965, 1.374, 12.731], [-5.287, 0.0, 10.8], [0.0, 2.747, 10.8], [-2.644, 2.747, 10.8], [-5.287, 2.747, 10.8], [0.0, 0.0, 10.8], [-2.644, 0.0, 10.8], [-3.965, -1.374, 8.844], [-6.609, -1.374, 8.844], [-1.322, 1.374, 8.844], [-3.965, 1.374, 8.844], [-6.609, 1.374, 8.844], [-1.322, 4.121, 8.844], [-2.644, 2.747, 7.018], [-5.287, 2.747, 7.018], [0.0, 0.0, 7.018], [-2.644, 0.0, 7.018], [-5.287, 0.0, 7.018], [0.0, 2.747, 7.018]]}}, {"contact_thickness": "6 planes", "contact_strains": [0.0136, -0.0247], "area_A2": 43.58, "weight": 0.5, "values": {"electron_barrier_eV": 0.846, "hole_barrier_eV": 1.231, "work_function_of_slab_underside_eV": 5.741, "vacuum_level_change_on_adding_sheet_eV": -0.751, "rigid_work_of_separation_J_per_m2": 1.852, "spacing_between_outer_planes_A": 2.225}, "largest_force_eV_per_A": 0.038, "structure_from_learned_potential": {"cell_A": [[0.0, 5.495, 0.0], [-7.931, -2.747, 0.0], [0.0, 0.0, 28.933]], "symbols": ["Mo", "S", "S", "Mo", "S", "S", "Mo", "S", "S", "Mo", "S", "S", "Mo", "S", "S", "Ir", "Ir", "Ir", "Ir", "Ir", "Ir", "Ir", "Ir", "Ir", "Ir", "Ir", "Ir", "Ir", "Ir", "Ir", "Ir", "Ir", "Ir", "Ir", "Ir", "Ir", "Ir", "Ir", "Ir", "Ir", "Ir", "Ir", "Ir", "Ir", "Ir", "Ir", "Ir", "Ir", "Ir", "Ir", "Ir"], "positions_A": [[-13.486, 0.964, 20.356], [-13.473, 2.803, 21.918], [-13.461, 2.809, 18.827], [-10.309, 0.966, 20.356], [-10.322, 2.804, 21.919], [-10.331, 2.81, 18.826], [-11.897, 3.753, 20.362], [-11.897, 5.575, 21.92], [-11.896, 5.526, 18.705], [-7.13, 0.991, 20.377], [-7.138, 2.824, 21.933], [-7.199, 2.798, 18.797], [-8.734, 3.737, 20.378], [-8.726, 5.572, 21.933], [-8.664, 5.545, 18.797], [0.033, -0.001, 16.573], [-2.63, 0.002, 16.59], [-5.3, 0.002, 16.591], [-0.032, 2.746, 16.575], [-2.661, 2.745, 16.522], [-5.272, 2.745, 16.519], [-6.609, 1.374, 14.676], [-1.322, 4.121, 14.676], [-3.965, 4.121, 14.676], [-6.609, -1.374, 14.676], [-1.322, 1.374, 14.676], [-3.965, 1.374, 14.676], [-5.287, 0.0, 12.736], [0.0, 2.747, 12.736], [-2.644, 2.747, 12.736], [-5.287, 2.747, 12.736], [0.0, 0.0, 12.736], [-2.644, 0.0, 12.736], [-3.965, -1.374, 10.782], [-6.609, -1.374, 10.782], [-1.322, 1.374, 10.782], [-3.965, 1.374, 10.782], [-6.609, 1.374, 10.782], [-1.322, 4.121, 10.782], [-2.644, 2.747, 8.84], [-5.287, 2.747, 8.84], [0.0, 0.0, 8.84], [-2.644, 0.0, 8.84], [-5.287, 0.0, 8.84], [0.0, 2.747, 8.84], [-1.322, 1.374, 7.0], [-3.965, 1.374, 7.0], [-6.609, 1.374, 7.0], [-1.322, 4.121, 7.0], [-3.965, -1.374, 7.0], [-6.609, -1.374, 7.0]]}, "structure_after_dft": {"cell_A": [[0.0, 5.495, 0.0], [-7.931, -2.747, 0.0], [0.0, 0.0, 28.933]], "symbols": ["Mo", "S", "S", "Mo", "S", "S", "Mo", "S", "S", "Mo", "S", "S", "Mo", "S", "S", "Ir", "Ir", "Ir", "Ir", "Ir", "Ir", "Ir", "Ir", "Ir", "Ir", "Ir", "Ir", "Ir", "Ir", "Ir", "Ir", "Ir", "Ir", "Ir", "Ir", "Ir", "Ir", "Ir", "Ir", "Ir", "Ir", "Ir", "Ir", "Ir", "Ir", "Ir", "Ir", "Ir", "Ir", "Ir", "Ir"], "positions_A": [[-13.49, 0.967, 20.334], [-13.475, 2.8, 21.901], [-13.461, 2.81, 18.805], [-10.303, 0.968, 20.335], [-10.319, 2.8, 21.902], [-10.332, 2.811, 18.805], [-11.896, 3.747, 20.358], [-11.897, 5.576, 21.89], [-11.896, 5.515, 18.686], [-7.131, 0.99, 20.366], [-7.137, 2.824, 21.911], [-7.201, 2.794, 18.769], [-8.731, 3.737, 20.367], [-8.725, 5.572, 21.91], [-8.662, 5.541, 18.769], [0.028, -0.01, 16.543], [-2.632, -0.006, 16.571], [-5.298, -0.008, 16.57], [-0.028, 2.735, 16.544], [-2.662, 2.732, 16.512], [-5.268, 2.736, 16.511], [-6.609, 1.374, 14.661], [-1.322, 4.121, 14.661], [-3.965, 4.121, 14.661], [-6.609, -1.374, 14.661], [-1.322, 1.374, 14.661], [-3.965, 1.374, 14.661], [-5.287, 0.0, 12.739], [0.0, 2.747, 12.739], [-2.644, 2.747, 12.739], [-5.287, 2.747, 12.739], [0.0, 0.0, 12.739], [-2.644, 0.0, 12.739], [-3.965, -1.374, 10.799], [-6.609, -1.374, 10.799], [-1.322, 1.374, 10.799], [-3.965, 1.374, 10.799], [-6.609, 1.374, 10.799], [-1.322, 4.121, 10.799], [-2.644, 2.747, 8.858], [-5.287, 2.747, 8.858], [0.0, 0.0, 8.858], [-2.644, 0.0, 8.858], [-5.287, 0.0, 8.858], [0.0, 2.747, 8.858], [-1.322, 1.374, 7.03], [-3.965, 1.374, 7.03], [-6.609, 1.374, 7.03], [-1.322, 4.121, 7.03], [-3.965, -1.374, 7.03], [-6.609, -1.374, 7.03]]}}], "notes_on_the_results": {"notes": ["the sheet is chemically bound, by over 1 J/m², so mixed states may lie in its gap, and the barriers only say where the free sheet's edges would lie"]}, "run_times": ["starting structure from the learned potential PET-MAD, 2 runs (45 to 51 atoms): 49 to 51 s each on 16 vCPUs (AMD EPYC).", "r²SCAN+rVV10 relaxation in our DFT code, 2 runs (45 to 51 atoms): 136 to 174 s each on 16 vCPUs (AMD EPYC).", "r²SCAN+rVV10 single point in our DFT code, 2 runs (45 to 51 atoms): 97 to 115 s each on 16 vCPUs (AMD EPYC).", "r²SCAN+rVV10 single points on the whole and its two parts in our DFT code, 2 runs (45 to 51 atoms): 110 s each on 16 vCPUs (AMD EPYC)."]}